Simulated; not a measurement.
{"formula": "K3InNp2O9", "space_group": "P-3m1", "property": "Mössbauer parameters", "of": {"nucleus": "237Np"}, "method": {"name": "r²SCAN", "program": "dft", "known_error": "In our tests its isomer shifts missed 6 measured ones by 6 mm/s on average, of a range of 92."}, "notes": ["The parameters are for atoms at rest. They are calculated with harder PAW data than usual. Velocities are for the γ ray of 59.54 keV. They are calculated without the U, on the structure and in the magnetic order that r²SCAN+U gave. The coupling is eQVzz, for the ground level's tabulated quadrupole moment Q of +3886 mb (Stone, IAEA, INDC(NDS)-0833, 2021).", "The isomer shift is against NpAl₂, from the density at the nucleus by a straight line that is fitted to the measured shifts of 6 sites. So few sites, of which only one is in a metal, make the known error itself unsure. The one of Np(VI) was missed by 16 mm/s when it was left out of the fit. We haven't compared this nucleus's calculated couplings with measured ones.", "Spin–orbit coupling is left out, which can move the gradients at and beside In and Np. In our tests it moved some heavy elements' by next to nothing, and Bi's in Bi₂Se₃ by over half.", "The gradients are those of the magnetic state, whose order, uneven filling of the orbitals or slight distortion can give a site a gradient or an asymmetry that the structure's symmetry forbids.", "The line was fitted to shifts from −57 to +35 mm/s, so one outside that range may be further off.", "The remaining notes are on the crystal's structure and ground state.", "The ground state's moments on neptunium are the spins alone, without the orbital moments that spin–orbit coupling brings. The real moments on neptunium, and their order, may be quite different, or they may vanish.", "With spin–orbit coupling a gap in r²SCAN+U is usually too narrow, so it needn't be nearer the real one than the gap without.", "r²SCAN+U can choose the wrong magnetic order, or give one to a crystal that really has none."], "caution": "The crystal's structure or ground state is in some doubt; see the notes after the results.", "structure": {"cell": {"a": 5.935, "c": 7.291}, "sites": [["K", "1a", 0, 0, 0], ["K", "2d", "1/3", "2/3", 0.3405], ["In", "1b", 0, 0, 0.5], ["Np", "2d", "1/3", "2/3", 0.8278], ["O", "3e", 0.5, 0, 0], ["O", "6i", 0.1716, 0.8284, 0.6728]], "relaxed_in": "r²SCAN+U (U = 1 eV on Np)", "starting_structure": "a calculated one from the Alexandria database"}, "values": {"sites": {"Np": {"isomer_shift_mm_per_s": -60, "quadrupole_coupling_mm_per_s": null}}}, "ground_state": {"method": "r²SCAN+U", "program": "dft", "energy_above_hull_meV_per_atom": 22, "magnetic_order": "antiferromagnetic"}, "notes_on_the_results": {"notes": ["At Np the calculation gives a quadrupole coupling eQVzz of +5.59 mm/s, from Vzz = +2.86 along c and η = 0, with Vzz in 10²¹ V/m².", "No quadrupole coupling is given as a value, since the f shell may be partly filled, and this calculation can't be relied on for which of its orbitals are filled.", "No hyperfine field is given, since at Np it usually comes mostly from the 5f electrons' orbital moment, which needs spin–orbit coupling.", "The remaining notes are on the crystal's structure and ground state.", "The electrons with a U may settle in several states, and this is the lowest that a search found in this cell."]}, "run_times": {"this_property": ["r²SCAN single point (15 atoms, 4×4×4 k-mesh, spin-polarised): 47 s on 4 vCPUs (Intel Xeon).", "r²SCAN single point (15 atoms, 240 k-points, spin-polarised): 31 s on 16 vCPUs (Intel Xeon).", "r²SCAN single point with electric field gradients (15 atoms, 240 k-points, spin-polarised, 800 eV cutoff): 75 s on 16 vCPUs (Intel Xeon).", "Together these used 31 vCPU-minutes."]}}